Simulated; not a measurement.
{"series": "Capture at the levels of Ga_In–Zn_In in bixbyite In₂O₃", "what_changes": "the charge", "about": "These values are gathered from the members' own records, and the series may have further members that aren't given here. A pair of members is compared in the methods that have both. The methods disagree on it if two put it in opposite orders, each by more than any stated margin, and it's otherwise too close to tell if one is within that margin. Signs are counted likewise. A percentage is null where the mean size is within the margin. Agreement between methods doesn't show that they're right.", "quantities": [{"quantity": "the level above the valence band, in eV", "methods_and_checks": ["DFT, in supercells of 120 to 224 sites, with the screened hybrid HSE06, r²SCAN with 1/ε∞ of exact exchange (DD-r²SCAN), the middle-range hybrid HISS and plain r²SCAN. Each has its own band edges and its own curves, along the line between the two charges' minima. A small v is a vacancy. HSE06's levels passed their lab check, missing 55 measured ones, mostly in Si, Ge and GaN, by 0.13 eV on average (10% of the gap), while HISS's and r²SCAN's failed it. HSE06's differences within a host missed by 0.14 eV, nearly their own mean size, its only three in oxides were about 0.4 eV too shallow, and no gate oxide or silicon nitride was checked."], "members": [{"member": "(+1/0)", "note": "It lies on site 1 of In's 2 kinds (6 O at a mean 2.18 Å in the crystal) and site 2 of In's 2 kinds (6 O at a mean 2.19 Å in the crystal). Its own record has further notes. The search for starts, in HSE06 or r²SCAN, met a state well under its own lowest Ga_In–Zn_In(+1), at this charge or another, in which the host had rearranged further or another defect had formed. That state wasn't taken as a start. The search for starts, in HSE06 or r²SCAN, met a state well under its own lowest Ga_In–Zn_In(0), at this charge or another, in which the host had rearranged further or another defect had formed. That state wasn't taken as a start.", "HSE06": 0.52, "DD-r²SCAN": 1.09, "HISS": 1.06}, {"member": "(0/-1)", "note": "It lies on site 1 of In's 2 kinds (6 O at a mean 2.18 Å in the crystal) and site 2 of In's 2 kinds (6 O at a mean 2.19 Å in the crystal). Its own record has further notes. The search for starts, in HSE06 or r²SCAN, met a state well under its own lowest Ga_In–Zn_In(0), at this charge or another, in which the host had rearranged further or another defect had formed. That state wasn't taken as a start.", "HSE06": 1.01, "DD-r²SCAN": 1.58, "HISS": 1.55}], "agreement": {"margin": 0.03, "all methods": {"on_each_member's_sign": {"agree": 2, "disagree": 0}, "on_each_pair's_order": {"disagree": 0}}, "DD-r²SCAN against HSE06": {"on_each_member's_sign": {"agree": 2, "disagree": 0}, "on_each_pair's_order": {"disagree": 0}, "mean_difference": 0.57, "mean_absolute_difference_as_percent_of_the_mean_size": 74.5, "mean_absolute_difference_in_changes_between_members_as_percent_of_their_mean_size": 0.0}, "HISS against HSE06": {"on_each_member's_sign": {"agree": 2, "disagree": 0}, "on_each_pair's_order": {"disagree": 0}, "mean_difference": 0.54, "mean_absolute_difference_as_percent_of_the_mean_size": 70.6, "mean_absolute_difference_in_changes_between_members_as_percent_of_their_mean_size": 0.0}}}, {"quantity": "the mean of the two charges' relaxation energies, in eV", "methods_and_checks": ["DFT, in supercells of 120 to 224 sites, with the screened hybrid HSE06, r²SCAN with 1/ε∞ of exact exchange (DD-r²SCAN), the middle-range hybrid HISS and plain r²SCAN. Each has its own band edges and its own curves, along the line between the two charges' minima. A small v is a vacancy. These missed their lab check: 20 in HSE06, mostly in GaN, were too large by 0.17 eV on average (53% of their mean), as an offset and not a factor, though changes within a host were good to 28%."], "members": [{"member": "(+1/0)", "note": "It lies on site 1 of In's 2 kinds (6 O at a mean 2.18 Å in the crystal) and site 2 of In's 2 kinds (6 O at a mean 2.19 Å in the crystal). Its own record has further notes. HSE06's rests on an extended curve.", "HSE06": 1.01, "DD-r²SCAN": 1.11, "HISS": 1.34}, {"member": "(0/-1)", "note": "It lies on site 1 of In's 2 kinds (6 O at a mean 2.18 Å in the crystal) and site 2 of In's 2 kinds (6 O at a mean 2.19 Å in the crystal). Its own record has further notes.", "HSE06": 0.98, "DD-r²SCAN": 1.15, "HISS": 1.31}], "agreement": {"margin": 0.03, "all methods": {"on_each_member's_sign": {"agree": 2, "disagree": 0}, "on_each_pair's_order": {"agree": 0, "disagree": 0}}, "DD-r²SCAN against HSE06": {"on_each_member's_sign": {"agree": 2, "disagree": 0}, "on_each_pair's_order": {"agree": 0, "disagree": 0}, "mean_difference": 0.135, "mean_absolute_difference_as_percent_of_the_mean_size": 13.6, "mean_absolute_difference_in_changes_between_members_as_percent_of_their_mean_size": 233.3}, "HISS against HSE06": {"on_each_member's_sign": {"agree": 2, "disagree": 0}, "on_each_pair's_order": {"agree": 0, "disagree": 0}, "mean_difference": 0.33, "mean_absolute_difference_as_percent_of_the_mean_size": 33.2, "mean_absolute_difference_in_changes_between_members_as_percent_of_their_mean_size": 0.0}}}, {"quantity": "the classical barrier to capturing an electron, in eV, where the level is in the gap and the curves give one under 2.5", "methods_and_checks": ["DFT, in supercells of 120 to 224 sites, with the screened hybrid HSE06, r²SCAN with 1/ε∞ of exact exchange (DD-r²SCAN), the middle-range hybrid HISS and plain r²SCAN. Each has its own band edges and its own curves, along the line between the two charges' minima. A small v is a vacancy. These missed their lab check: half of 16 in HSE06 were 0.12 to 2.3 eV where the measured activation energy is under 0.09, so a high one doesn't show that the real capture is slow."], "members": [{"member": "(+1/0)", "note": "It lies on site 1 of In's 2 kinds (6 O at a mean 2.18 Å in the crystal) and site 2 of In's 2 kinds (6 O at a mean 2.19 Å in the crystal). Its own record has further notes. HSE06's, DD-r²SCAN's and HISS's rest on an extended curve."}, {"member": "(0/-1)", "note": "It lies on site 1 of In's 2 kinds (6 O at a mean 2.18 Å in the crystal) and site 2 of In's 2 kinds (6 O at a mean 2.19 Å in the crystal). Its own record has further notes.", "HSE06": 0.04, "DD-r²SCAN": 0.09, "HISS": 0.07}]}, {"quantity": "the classical barrier to capturing a hole, in eV, where the level is in the gap and the curves give one under 2.5", "methods_and_checks": ["DFT, in supercells of 120 to 224 sites, with the screened hybrid HSE06, r²SCAN with 1/ε∞ of exact exchange (DD-r²SCAN), the middle-range hybrid HISS and plain r²SCAN. Each has its own band edges and its own curves, along the line between the two charges' minima. A small v is a vacancy. These missed their lab check: half of 16 in HSE06 were 0.12 to 2.3 eV where the measured activation energy is under 0.09, so a high one doesn't show that the real capture is slow."], "members": [{"member": "(+1/0)", "note": "It lies on site 1 of In's 2 kinds (6 O at a mean 2.18 Å in the crystal) and site 2 of In's 2 kinds (6 O at a mean 2.19 Å in the crystal). Its own record has further notes. HSE06's, DD-r²SCAN's and HISS's rest on an extended curve.", "HSE06": 0.05, "DD-r²SCAN": 0.0, "HISS": 0.01}, {"member": "(0/-1)", "note": "It lies on site 1 of In's 2 kinds (6 O at a mean 2.18 Å in the crystal) and site 2 of In's 2 kinds (6 O at a mean 2.19 Å in the crystal). Its own record has further notes. HSE06's and HISS's rest on an extended curve.", "HSE06": 0.01, "HISS": 0.01}], "agreement": {"margin": 0.03, "all methods": {"on_each_member's_sign": {"agree": 0, "disagree": 0, "too_close_to_tell": 2}, "on_each_pair's_order": {"agree": 0, "disagree": 0}}, "HISS against HSE06": {"on_each_member's_sign": {"agree": 0, "disagree": 0, "too_close_to_tell": 2}, "on_each_pair's_order": {"agree": 0, "disagree": 0}, "mean_difference": -0.02, "mean_absolute_difference_as_percent_of_the_mean_size": 66.7, "mean_absolute_difference_in_changes_between_members_as_percent_of_their_mean_size": 100.0}}}]}